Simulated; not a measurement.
{"material": "amorphous SiO₂/largely crystalline HfO₂ with an oxide layer of 50% Gd and 50% Yb", "family": "dipole layers between amorphous silica and largely crystalline hafnia", "design": {"dopant": "Gd", "codopant": "Yb", "share": 50}, "added_cations_1e14_per_cm2": {"Gd": 3.63, "Yb": 3.63}, "method": "Learned potentials made this structure. NEP89 quenched the two films, and PET-MAD relaxed them, and then, with every mass set to 25 u, melted the middle of the stack at 5000 K, held it at 3200 K for 4.5 ps, cooled it to 1400 K in 9 ps and then to 100 K, and relaxed it. r²SCAN in VASP at 420 eV (PAW, Γ point, dipole correction) then relaxed it for up to 12 steps, towards 0.12 eV/Å. Atoms tagged 0 stayed where the potentials put them, and those tagged 2 moved as one body. A threshold shift is the vacuum step of a blank, which is the same stack with a layer of HfO₂, less this stack's. The learned potential is poor for open 4f shells, so it melted Y in place of Gd, and only the DFT relaxation tells the two apart. There Gd is trivalent, with its 4f electrons held in the core, so their levels are left out of the gap. The learned potential is poor for open 4f shells, so it melted Lu in place of Yb, and only the DFT relaxation tells the two apart. There Yb is trivalent, with its 4f electrons held in the core, so their levels are left out of the gap. Our DFT code has no PAW file of Eu, Gd or Yb with 4f in the core, so VASP calculated these cells. The undoped ones are our DFT code's.", "check_against_measurements": "This method missed its check: for six elements, differences between mean shifts were 0.32 V off, where 0.25 was allowed and predicting no change gives 0.44. That supports a large change's direction, and not its size. The other quantities are unchecked. Measured with Gd alone, in other stacks: about −0.35 V from a cap of unknown dose, though +0.11 V without the gate's silicon overlayer (Caraveo-Frescas et al., Applied Physics Letters, 2012). No measured shift was compared for Yb.", "limits": "There is no silicon channel, gate metal or fixed charge, and the layer was put at the interface by hand. The potentials have no explicit long-range electrostatics. PET-MAD's energies favour large dipoles more than r²SCAN's do, so it probably exaggerates differences between layers. The slab's free faces can set its gap. The melt's height is fixed by an assumed volume for each oxide, which the added thickness mostly repeats.", "note": "This is one small glass. Its step scatters from glass to glass by 0.6 to 1.2 V, depending on the layer, so only the mean of many is a prediction. A state's shares are of its weight inside VASP's PAW spheres, and another division would give other shares.", "zero_of_the_shifts": "The blank only adds HfO₂ to HfO₂, which should shift nothing, yet its vacuum step lies 0.26 ± 0.05 V from that of the stack with no layer, for an unknown cause. So the zero of these shifts is unsure by about that much, and those from the blank were mostly more negative than the measured ones.", "threshold_shift_of_all_cells_V": {"mean": -0.424, "standard_error": 0.083, "cells": 128, "mean_from_the_stack_with_no_layer": -0.159}, "r2SCAN": {"vacuum_step_hafnia_less_silica_eV": -0.252, "slab_gap_eV": 0.39, "highest_filled_state_shares": {"O": 0.92, "Si": 0.0, "Hf": 0.04, "Gd": 0.01, "Yb": 0.03}, "lowest_empty_state_shares": {"O": 0.47, "Si": 0.49, "Hf": 0.0, "Gd": 0.0, "Yb": 0.04}, "threshold_shift_V": -1.038, "largest_force_left_eV_per_angstrom": 0.656, "dopants": {"Gd": {"effective_coordination_number": 5.6, "oxygen_bond_angstrom": 2.313, "share_of_its_oxygens_on_Si": 0.42, "share_of_its_oxygens_on_Hf": 0.58}, "Yb": {"effective_coordination_number": 4.85, "oxygen_bond_angstrom": 2.177, "share_of_its_oxygens_on_Si": 0.62, "share_of_its_oxygens_on_Hf": 0.44}}, "Si_O_Si_bridges": 40, "oxygens_on_one_Si": 16, "O_O_bonds": 0}, "structure_from_the_learned_potentials": {"cell_angstrom": [10.5, 10.5, 29.0], "elements": "O Si O Si O O O Si Si Si Si O O O O O O O Si O O O O O O O O Si Si O O O Si Si Si Si O O O O O Si O Si Si O O Si O O O Si Si Si O O Si O O O O O O O O O O Si Si O O Si O O O Hf Hf O O O O Hf Hf O O Hf O O O Hf Hf O Hf O O O O O O Hf Hf Hf O Hf Hf O O O O O O O O O Hf Hf Hf O O O O Hf Hf O O O Hf O O Hf O Hf Hf O Hf O O O O Hf O O O O O O Gd O O Yb O O O Gd O O O Yb Yb Gd Yb Gd O O", "tags": "00011100100010000111001100100010110000110000111000011111110011111011111012211122112222122111112111222211121111111112222122222211112121212212222211111111111111111111", "positions_angstrom": [[5.39, 8.342, 5.906], [2.246, 3.444, 5.99], [2.34, 6.485, 7.974], [9.53, 9.704, 11.996], [8.954, 5.253, 10.634], [2.988, 9.452, 14.859], [1.194, 2.421, 5.273], [0.856, 8.887, 6.489], [7.539, 5.5, 9.902], [4.861, 2.137, 6.605], [2.404, 6.354, 6.345], [0.125, 1.775, 7.598], [9.438, 0.06, 10.574], [1.341, 10.381, 6.051], [5.27, 7.155, 8.222], [6.27, 3.005, 6.617], [5.158, 4.375, 8.465], [5.022, 2.886, 10.606], [6.773, 5.589, 15.498], [8.146, 2.326, 14.655], [3.773, 2.955, 5.698], [7.704, 4.504, 8.5], [7.23, 7.038, 9.557], [0.128, 2.306, 14.974], [3.962, 6.274, 5.976], [1.108, 8.76, 8.086], [2.462, 8.101, 10.119], [6.443, 4.4, 7.469], [5.823, 9.786, 6.52], [7.312, 9.922, 5.931], [7.183, 1.364, 10.025], [1.628, 7.661, 5.75], [1.695, 2.888, 15.0], [6.473, 4.39, 12.669], [0.986, 2.712, 8.578], [5.941, 8.342, 9.077], [6.418, 5.698, 6.477], [5.719, 9.681, 8.149], [8.185, 10.062, 12.898], [5.403, 0.778, 12.11], [4.353, 1.982, 8.156], [0.433, 1.247, 6.094], [5.031, 0.62, 6.046], [8.786, 10.09, 6.484], [6.223, 1.878, 11.27], [5.055, 8.237, 10.53], [0.292, 10.143, 12.914], [1.553, 7.498, 8.988], [9.752, 8.802, 6.221], [9.444, 0.815, 5.632], [1.853, 4.984, 5.655], [9.354, 3.376, 14.711], [10.491, 5.205, 10.203], [3.619, 7.726, 11.195], [7.082, 2.941, 12.166], [9.73, 4.015, 13.228], [0.585, 4.86, 13.087], [6.585, 5.327, 11.281], [0.121, 3.906, 9.225], [8.699, 10.322, 8.099], [7.153, 9.304, 10.019], [3.605, 6.142, 11.457], [10.148, 8.69, 15.188], [0.328, 6.592, 9.502], [2.673, 3.108, 9.851], [2.088, 3.343, 7.589], [0.962, 4.953, 11.484], [8.112, 0.051, 9.627], [4.24, 3.167, 9.205], [5.313, 6.197, 15.479], [4.971, 4.087, 13.129], [5.295, 6.881, 6.62], [3.782, 3.765, 19.721], [7.87, 0.446, 23.723], [7.542, 9.196, 21.91], [4.973, 2.098, 19.474], [7.346, 4.169, 18.397], [7.785, 6.674, 16.292], [10.311, 0.451, 23.672], [5.013, 9.203, 21.714], [6.282, 3.907, 20.06], [2.603, 3.675, 17.954], [1.179, 3.946, 22.199], [2.619, 3.945, 23.725], [5.06, 7.451, 23.672], [9.016, 5.696, 23.299], [7.866, 0.386, 16.47], [7.87, 3.946, 23.727], [2.292, 2.196, 21.911], [0.101, 2.161, 19.529], [4.548, 10.076, 13.567], [3.094, 5.656, 18.174], [7.196, 7.379, 18.22], [6.24, 0.369, 20.056], [2.62, 0.445, 23.725], [4.112, 2.429, 17.51], [0.374, 6.181, 17.849], [5.907, 5.74, 18.194], [7.542, 2.198, 21.912], [3.764, 5.696, 23.3], [3.765, 9.195, 23.299], [6.429, 3.948, 22.2], [9.236, 0.685, 19.241], [10.202, 5.524, 19.561], [7.54, 0.118, 18.382], [2.292, 9.196, 21.91], [6.679, 2.119, 18.168], [1.992, 7.231, 16.053], [3.828, 0.43, 19.163], [1.055, 4.006, 19.98], [6.149, 9.128, 18.007], [9.224, 3.612, 18.953], [8.645, 8.76, 18.686], [3.702, 8.708, 17.581], [4.718, 9.143, 19.516], [1.179, 0.446, 22.2], [9.016, 2.197, 23.3], [10.311, 3.952, 23.669], [10.265, 2.203, 21.715], [6.114, 7.49, 20.05], [7.87, 7.446, 23.724], [1.18, 7.446, 22.197], [9.015, 9.196, 23.299], [2.62, 7.445, 23.723], [10.264, 9.206, 21.713], [10.263, 5.705, 21.714], [4.55, 5.723, 19.654], [1.049, 0.45, 20.181], [1.366, 2.054, 18.007], [2.059, 7.468, 18.145], [2.292, 5.695, 21.91], [10.406, 9.386, 19.546], [6.429, 7.446, 22.199], [8.315, 5.936, 19.112], [6.429, 0.446, 22.198], [1.943, 4.035, 16.092], [7.542, 5.696, 21.913], [10.311, 7.451, 23.67], [3.491, 7.523, 19.816], [3.765, 2.195, 23.301], [5.014, 2.202, 21.716], [5.06, 3.95, 23.672], [5.061, 0.448, 23.671], [5.013, 5.705, 21.715], [5.094, 0.421, 15.267], [1.827, 3.795, 13.525], [7.138, 8.108, 11.984], [7.211, 5.224, 13.895], [3.226, 8.636, 12.473], [10.235, 6.585, 15.845], [0.676, 6.283, 13.799], [9.465, 4.583, 15.732], [6.826, 4.17, 16.361], [2.934, 0.372, 16.927], [1.117, 9.309, 18.007], [0.711, 7.446, 20.005], [5.712, 8.555, 13.615], [1.329, 8.494, 13.873], [4.009, 7.752, 15.716], [6.348, 1.998, 15.889], [3.34, 4.182, 11.903], [9.263, 0.147, 14.762], [2.613, 1.618, 15.097], [9.346, 8.12, 11.772]]}, "structure_after_r2SCAN": {"cell_angstrom": [10.5, 10.5, 29.0], "elements": "O Si O Si O O O Si Si Si Si O O O O O O O Si O O O O O O O O Si Si O O O Si Si Si Si O O O O O Si O Si Si O O Si O O O Si Si Si O O Si O O O O O O O O O O Si Si O O Si O O O Hf Hf O O O O Hf Hf O O Hf O O O Hf Hf O Hf O O O O O O Hf Hf Hf O Hf Hf O O O O O O O O O Hf Hf Hf O O O O Hf Hf O O O Hf O O Hf O Hf Hf O Hf O O O O Hf O O O O O O Gd O O Yb O O O Gd O O O Yb Yb Gd Yb Gd O O", "tags": "00011100100010000111001100100010110000110000111000011111110011111011111012211122112222122111112111222211121111111112222122222211112121212212222211111111111111111111", "positions_angstrom": [[5.39, 8.342, 5.906], [2.246, 3.444, 5.99], [2.34, 6.485, 7.974], [9.694, 9.311, 11.891], [8.964, 5.227, 10.618], [3.156, 9.433, 14.892], [1.194, 2.421, 5.273], [0.856, 8.887, 6.489], [7.567, 5.522, 9.859], [4.861, 2.137, 6.605], [2.404, 6.354, 6.345], [0.125, 1.775, 7.598], [9.59, -0.236, 10.528], [1.341, 10.381, 6.051], [5.27, 7.155, 8.222], [6.27, 3.005, 6.617], [5.158, 4.375, 8.465], [5.291, 2.804, 10.559], [7.307, 5.393, 15.343], [8.789, 2.021, 14.586], [3.773, 2.955, 5.698], [7.704, 4.504, 8.5], [7.228, 7.038, 9.484], [0.86, 2.056, 14.645], [3.962, 6.274, 5.976], [1.108, 8.76, 8.086], [2.438, 7.985, 10.182], [6.443, 4.4, 7.469], [5.823, 9.786, 6.52], [7.312, 9.922, 5.931], [7.45, 1.325, 10.05], [1.628, 7.661, 5.75], [2.393, 2.685, 14.494], [6.771, 4.373, 12.594], [0.986, 2.712, 8.578], [5.941, 8.342, 9.077], [6.418, 5.698, 6.477], [5.719, 9.681, 8.149], [8.432, 9.781, 12.874], [5.77, 0.794, 12.206], [4.353, 1.982, 8.156], [0.433, 1.247, 6.094], [5.031, 0.62, 6.046], [8.786, 10.09, 6.484], [6.495, 1.866, 11.267], [5.042, 8.257, 10.488], [0.522, 9.638, 12.736], [1.553, 7.498, 8.988], [9.752, 8.802, 6.221], [9.444, 0.815, 5.632], [1.853, 4.984, 5.655], [9.991, 3.061, 14.624], [10.481, 5.255, 10.166], [3.635, 7.983, 11.28], [7.396, 2.954, 12.095], [10.126, 3.812, 13.15], [0.877, 4.773, 12.926], [6.568, 5.294, 11.195], [0.121, 3.906, 9.225], [8.699, 10.322, 8.099], [7.156, 9.282, 10.017], [3.636, 6.538, 12.005], [10.604, 8.4, 15.187], [0.266, 6.607, 9.37], [2.92, 3.347, 9.945], [2.088, 3.343, 7.589], [1.065, 5.085, 11.343], [8.229, -0.06, 9.657], [4.38, 3.136, 9.252], [5.924, 6.149, 15.402], [5.29, 4.104, 13.132], [5.295, 6.881, 6.62], [4.505, 3.451, 19.437], [8.61, 0.1, 23.409], [8.282, 8.85, 21.596], [5.704, 1.811, 19.209], [8.093, 3.858, 18.096], [8.438, 6.381, 16.072], [11.051, 0.104, 23.358], [5.754, 8.856, 21.4], [7.031, 3.578, 19.761], [3.3, 3.4, 17.678], [1.92, 3.599, 21.885], [3.359, 3.598, 23.411], [5.801, 7.104, 23.358], [9.756, 5.35, 22.985], [8.246, -0.021, 16.202], [8.61, 3.599, 23.413], [3.033, 1.849, 21.597], [0.798, 1.821, 19.238], [4.504, 10.354, 13.565], [3.873, 5.335, 17.86], [7.877, 7.075, 18.002], [6.978, 0.058, 19.766], [3.36, 0.098, 23.411], [4.808, 2.128, 17.271], [1.212, 5.7, 17.582], [6.667, 5.404, 17.962], [8.282, 1.851, 21.598], [4.505, 5.349, 22.986], [4.506, 8.848, 22.984], [7.17, 3.601, 21.886], [10.01, 0.36, 18.749], [10.946, 5.162, 19.29], [8.21, -0.219, 18.126], [3.032, 8.85, 21.596], [7.401, 1.83, 17.907], [2.671, 6.984, 15.767], [4.549, 0.131, 18.991], [1.804, 3.651, 19.681], [6.82, 8.782, 17.774], [9.928, 3.288, 18.766], [9.32, 8.446, 18.441], [4.362, 8.456, 17.384], [5.399, 8.809, 19.251], [1.919, 0.1, 21.885], [9.756, 1.85, 22.986], [11.051, 3.605, 23.355], [11.005, 1.857, 21.401], [6.833, 7.15, 19.784], [8.611, 7.099, 23.41], [1.92, 7.1, 21.883], [9.756, 8.849, 22.985], [3.36, 7.098, 23.409], [11.004, 8.859, 21.399], [11.004, 5.358, 21.399], [5.277, 5.389, 19.37], [1.736, 0.11, 19.877], [2.049, 1.77, 17.707], [2.802, 7.107, 17.829], [3.032, 5.348, 21.596], [11.102, 9.042, 19.25], [7.17, 7.1, 21.885], [9.114, 5.629, 18.721], [7.169, 0.099, 21.884], [2.851, 3.568, 15.748], [8.283, 5.349, 21.599], [11.051, 7.105, 23.356], [4.217, 7.17, 19.539], [4.505, 1.849, 22.987], [5.755, 1.855, 21.402], [5.8, 3.604, 23.358], [5.801, 0.101, 23.357], [5.754, 5.358, 21.401], [5.375, 0.116, 15.361], [2.233, 3.816, 13.206], [7.096, 8.074, 12.023], [7.656, 5.182, 13.703], [3.269, 9.179, 12.285], [10.684, 6.303, 15.792], [0.93, 6.114, 13.762], [10.118, 4.179, 15.751], [7.376, 3.919, 16.073], [3.527, 0.072, 16.853], [1.8, 8.931, 17.742], [1.425, 7.092, 19.686], [5.596, 8.601, 13.531], [1.754, 8.22, 13.901], [4.701, 7.775, 15.376], [6.838, 1.688, 15.71], [3.772, 4.461, 11.823], [9.746, -0.152, 14.608], [3.402, 1.53, 14.077], [9.294, 7.792, 11.605]]}, "run_times": ["melt and quench of 2 cells with the learned potential PET-MAD, 64 runs (164 atoms): 2,868 to 4,470 s each on 4 vCPUs (AMD EPYC, Intel Xeon).", "r²SCAN relaxation in VASP, 128 runs (164 atoms): 917 to 5,126 s each on 16 vCPUs (AMD EPYC, Intel Xeon).", "HSE06 single point in VASP, 4 runs (164 atoms): 1,371 to 2,022 s each on 16 vCPUs (AMD EPYC, Intel Xeon)."]}